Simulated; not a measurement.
{"formula": "Mo2Se3S", "space_group": "P3m1", "property": "pair of antisites", "of": {"defect": "S and Se on each other's sites", "charge": 0}, "method": {"name": "r²SCAN+rVV10 supercell, relaxed in a fixed cell", "program": "dft", "known_error": "It wasn't checked against measurement; in seven tests a larger cell changed it by up to 0.34 eV, and may change it by more where the two atoms aren't neighbours or leave their sites."}, "notes": ["Two nearby atoms of unlike elements, from among S and Se, were exchanged in a supercell of 72 atoms that repeats every 11.3 Å, and all atoms were relaxed in the fixed cell.", "Only the neutral defect was calculated, though in a crystal with a gap a charged one may cost less.", "An element's sites are numbered in the order in which the structure lists them."], "caution": "The crystal's structure or ground state is in some doubt; see the notes after the results.", "values": {"energy_to_exchange_two_nearby_atoms_eV": -0.1}, "structure": {"cell": {"a": 3.271, "c": 12.923}, "sites": [["Mo", "1a", 0, 0, 0], ["Mo", "1b", "1/3", "2/3", 0.4902], ["Se", "1a", 0, 0, 0.361], ["Se", "1a", 0, 0, 0.6193], ["Se", "1b", "1/3", "2/3", 0.8699], ["S", "1b", "1/3", "2/3", 0.117]], "relaxed_in": "r²SCAN+rVV10", "starting_structure": "a calculated one from the Open Quantum Materials Database"}, "ground_state": {"method": "r²SCAN+rVV10", "program": "dft", "energy_above_hull_meV_per_atom": 7, "magnetic_order": "none"}, "notes_on_the_results": {"notes": ["The cheapest pair is S–Se2 (7.46 Å), whose exchange takes −0.10 eV. Since that is below zero, the crystal is lower with some atoms exchanged than in this order.", "The mean distance to the atoms that were nearest to each site goes from 2.42 to 2.54 Å with Se on S's site (3 Mo) and from 2.52 to 2.40 Å with S on Se2's site (3 Mo).", "The crystal's gap in r²SCAN+rVV10 is 0.85 eV, and the swap leaves no level deep in it, and no free electrons or holes.", "A learned potential (PET-OMat) gave DFT its first guesses, and found no other low minimum by pushing the atoms around this pair, leaving aside any in which it goes back. Also relaxed: another S–Se2 (7.46 Å), at the same energy; S–Se2 (6.70 Å), at the same energy; another S–Se2 (6.70 Å), at the same energy; S–Se1 (3.68 Å), 0.01 eV higher; S–Se3 (3.19 Å), 0.04 eV higher. The relaxation kept any symmetry that the pair has, which may be all that stops its atoms from going back.", "The remaining notes are on the crystal's structure and ground state.", "At its size, the gap in r²SCAN+rVV10 is typically 20 to 40% too narrow, by our tests, and can be under half the real one."]}, "run_times": {"this_property": ["The learned potential PET-OMat, relaxations of a supercell with an antisite pair (72 atoms, 6 defect positions): 22 s on 16 vCPUs (Intel Xeon).", "r²SCAN+rVV10 relaxation in a fixed cell, 5 runs (72 atoms, 2×2×2 k-mesh): from 35 s (4 steps) to 56 s (5 steps) on 16 vCPUs (AMD EPYC), summing to 3.9 min.", "r²SCAN+rVV10 single point, 12 runs (72 atoms): from 44 s (2×2×2 k-mesh, spin-polarised) to 3.1 min (48 k-points) on 16 vCPUs (AMD EPYC), summing to 17 min.", "r²SCAN+rVV10 single point, 2 runs (6 atoms): 8 s (96 k-points) and 18 s (576 k-points) on 4 vCPUs (AMD EPYC).", "Together these used 5.8 vCPU-hours.", "Its runs, timed or not, include those on the perfect crystal."]}}